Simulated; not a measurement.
{"formula": "CuAuSn2Se4", "space_group": "Fmm2", "property": "plasma frequency and Fermi velocity", "method": {"name": "r²SCAN+rVV10", "program": "The DFT code and BoltzTraP2 26.3.1", "known_error": "In our tests on 28 metals, its plasma frequencies missed the measured ones by 13% in the median and were mostly too high, most of all in the magnets Fe and FeSn, at 1.7 and 2.6 times the measured."}, "notes": ["BoltzTraP2 interpolated the bands from 183 irreducible k-points. The sums over the Fermi surface are at 300 K, without spin–orbit coupling. The plasma frequency is Drude's, unscreened. All electrons are taken to have one mean free path λ, which isn't calculated. Correlations that make electrons heavier are left out."], "caution": "The crystal's structure or ground state is in some doubt; see the notes after the results.", "values": {"plasma_frequency_eV": 2.74, "rms_fermi_velocity_1e5_m_per_s": 3.83, "resistivity_times_mean_free_path_1e-16_ohm_m2": 30.0, "lowest_plasma_frequency_eV": 1.92, "highest_plasma_frequency_eV": 3.87, "resistivity_times_mean_free_path_along_best_axis_1e-16_ohm_m2": 18.0, "resistivity_times_mean_free_path_along_worst_axis_1e-16_ohm_m2": 48.6}, "structure": {"cell": {"a": 8.406, "b": 10.779, "c": 8.645}, "sites": [["Cu", "4a", 0, 0, 0], ["Au", "4a", 0, 0, 0.3273], ["Sn", "8b", 0.25, 0.25, 0.2187], ["Se", "8c", 0, 0.2227, 0.0198], ["Se", "8d", 0.2132, 0, 0.7948]], "relaxed_in": "r²SCAN+rVV10", "starting_structure": "a calculated one from the Alexandria database"}, "ground_state": {"method": "r²SCAN+rVV10", "program": "dft", "energy_above_hull_meV_per_atom": 136, "magnetic_order": "none"}, "notes_on_the_results": {"notes": ["The plasma frequency is 3.87 eV along b, 1.96 along a and 1.92 along c, with a root mean square of 2.74. On their own k-mesh, these sums have 0.48 states per eV and atom at the Fermi level.", "The resistivity times λ is 18.0 × 10⁻¹⁶ Ω m² along b, 42.4 along a and 48.6 along c, with a harmonic mean of 30.0.", "The remaining notes are on the crystal's structure and ground state.", "The crystal's relaxation moved far from the starting structure."]}, "run_times": {"this_property": ["r²SCAN+rVV10 single point with band energies, 3 runs (8 atoms, 245 k-points): from 13 s (bands at 86 k-points) to 28 s (bands at 320 k-points) on 16 vCPUs (AMD EPYC), summing to 60 s.", "BoltzTraP2, band interpolation and Boltzmann transport, 2 runs (8 atoms, 4 bands): 3 s (86 irreducible k-points) and 4 s (183 irreducible k-points) on 4 vCPUs (AMD EPYC).", "Together these used 16 vCPU-minutes."]}}